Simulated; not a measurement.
{"formula": "Na2PdO3", "space_group": "C2/m", "property": "elastic stiffness", "method": {"name": "r²SCAN, from the stresses under strains of about 1% with the atoms relaxed, at 0 K", "program": "dft", "known_error": "In our tests of r²SCAN on semiconductors and insulators without moments, the bulk modulus was typically 6% from the measured one (167 crystals), and the shear modulus 4%, mostly too high (57)."}, "notes": ["The constants are the independent ones, in Voigt's notation, with x along a and y in the plane of a and b.", "The first three moduli are a polycrystal's, as Hill's means of Reuss's and Voigt's bounds, and they give the sound speeds and the Debye temperature. The hydrostatic bulk modulus is a single crystal's, in the limit of zero pressure. The minimum conductivity is Cahill's estimate of what vibrations alone would carry in the same solid fully disordered, at high temperature, and isn't the crystal's.", "An elastically stable crystal can still have unstable vibrations.", "The remaining notes are on the crystal's structure and ground state.", "In our tests on compounds of Rh, Ir, Pd, Pt or Au with oxygen or a halogen, the gap in r²SCAN was typically 30 to 50% narrower than HSE06's, which may itself be too wide."], "structure": {"cell": {"a": 5.374, "b": 9.307, "c": 5.589, "beta": 108.99}, "sites": [["Na", "2a", 0, 0, 0], ["Na", "2d", 0, 0.5, 0.5], ["Na", "4g", 0, 0.3411, 0], ["Pd", "4h", 0, 0.167, 0.5], ["O", "4i", 0.2089, 0, 0.7098], ["O", "8j", 0.2478, 0.1817, 0.2905]], "relaxed_in": "r²SCAN", "starting_structure": "a calculated one from the Open Quantum Materials Database"}, "values": {"bulk_modulus_GPa": 107, "shear_modulus_GPa": 63.1, "young_modulus_GPa": 158, "poisson_ratio": 0.25, "elastically_stable": true, "elastic_constants_GPa": {"C11": 218, "C12": 67.2, "C13": 59.5, "C22": 219, "C23": 59.8, "C33": 163, "C44": 57.3, "C55": 58.9, "C66": 75.7, "C15": -17.1, "C25": 20.3, "C35": 2.0, "C46": 19.7}, "density_g_per_cm3": 5.04, "hydrostatic_bulk_modulus_GPa": 106, "bulk_modulus_bounds_GPa": [106, 108], "shear_modulus_bounds_GPa": [60.3, 65.9], "universal_anisotropy_index": 0.49, "bulk_over_shear_modulus": 1.69, "young_moduli_along_x_y_z_GPa": [177, 177, 138], "linear_compressibilities_along_x_y_z_per_TPa": [2.6, 2.65, 4.21], "longitudinal_sound_speed_km_per_s": 6.16, "transverse_sound_speed_km_per_s": 3.54, "mean_sound_speed_km_per_s": 3.93, "debye_temperature_K": 526, "minimum_lattice_thermal_conductivity_W_per_m_K": 1.5}, "measured": ["Measured on Na2PdO3 (hexagonal, α-NaFeO2 type, R-3m): density 4.92 g/cm³ (X-ray density, X-ray diffraction)."], "ground_state": {"method": "r²SCAN", "program": "dft", "energy_above_hull_meV_per_atom": 0, "magnetic_order": "none"}, "run_times": {"this_property": ["r²SCAN relaxation in a fixed cell for the elastic constants, 9 runs (12 atoms, 160 k-points): from 8 s to 19 s (both of those: 4 steps) on 16 vCPUs (AMD EPYC), summing to 2.0 min."]}}